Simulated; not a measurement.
{"formula": "AgSb2F11", "space_group": "I4/mcm", "property": "relaxed structure and formation energy", "method": {"name": "r²SCAN", "program": "dft", "known_error": "On oxides and halides in our tests, it missed measured formation enthalpies by 0.07 eV per atom and volumes by 1% on average. Its competing phases and elements may have used any of our builds. Put on one zero, their energies agreed within 0.13 meV per atom in nine of ten, but about one magnetic run in fifty ended in another state."}, "notes": ["A learned potential took the relaxation's first steps, and DFT finished it. No distortion of lower symmetry was looked for, except any that an order of spins or orbitals brings, so the crystal may be unstable against one.", "The values with spin–orbit coupling rest on a further run, with no atom moved. All the others leave it out.", "The hull is built from a list of measured and predicted phases of these elements, in the same method. Most of those were relaxed by a learned potential and then loosely by DFT, which in a few left the potential's cell as it was.", "In our tests the cohesive energies of 22 transition metals missed by 0.4 eV per atom on average, and a compound carries its elements' errors in proportion.", "A label such as F1 counts that element's sites, in the structure's order.", "The formation energy is relative to fcc Ag, rhombohedral Sb and F₂ molecules.", "Our list of phases has no other structure of this formula, so none was compared.", "r²SCAN puts Cu's and Ag's filled d levels too high, so such a compound's gap is typically 1 to 2 eV too narrow, and can close.", "With spin–orbit coupling a gap in r²SCAN is usually too narrow, so it needn't be nearer the real one than the gap without."], "values": {"formation_energy_eV_per_atom": -2.281, "energy_above_hull_meV_per_atom": 18, "cohesive_energy_eV_per_atom": 3.54, "band_gap_eV": 2.25, "gap_is_direct": false, "least_direct_gap_eV": 2.36, "density_g_per_cm3": 4.25, "volume_Å3_per_atom": 15.64, "magnetic_order": "none", "formation_energy_with_spin_orbit_eV_per_atom": -2.274, "band_gap_with_spin_orbit_eV": 2.1, "least_direct_gap_with_spin_orbit_eV": 2.15, "dimensions_of_bonding": 3, "is_polar": false, "nearest_neighbours_Å": {"Sb–F": 1.86, "Ag–F": 2.61}, "neighbours": {"Ag": "8 F at 2.61 Å", "Sb": "6 F (1 at 1.86, 4 at 1.88 and 1 at 2.06 Å) [SbF₆ octahedron, uneven bonds]", "F1": "2 Sb at 2.06 Å (180° apart)", "F2": "1 Sb at 1.86 Å", "F3": "1 Sb at 1.88 Å and 1 Ag at 2.61 Å (Sb–F–Ag 148°)"}, "lowest_mixture_of_other_formulas": [{"formula": "AgSbF6", "space_group": "Ia-3", "share_of_atoms": 0.571, "formation_energy_eV_per_atom": -2.225, "structure_is_from": "the Materials Project"}, {"formula": "SbF5", "space_group": "C2/c", "share_of_atoms": 0.429, "formation_energy_eV_per_atom": -2.397, "structure_is_from": "the Materials Project"}], "energy_above_that_mixture_meV_per_atom": 18}, "structure": {"cell": {"a": 9.122, "c": 10.527}, "sites": [["Ag", "4a", 0, 0, 0.25], ["Sb", "8h", 0.1594, 0.6594, 0], ["F", "4d", 0, 0.5, 0], ["F", "8h", 0.3032, 0.8032, 0], ["F", "32m", 0.0519, 0.2428, 0.3728]], "relaxed_in": "r²SCAN", "before_relaxation": {"source": "a calculated one from the Alexandria database", "space_group": "I4/mcm", "cell": {"a": 9.339, "c": 10.696}, "sites": [["Ag", "4a", 0, 0, 0.25], ["Sb", "8h", 0.1579, 0.6579, 0], ["F", "4d", 0, 0.5, 0], ["F", "8h", 0.3002, 0.8002, 0], ["F", "32m", 0.0509, 0.2458, 0.3731]]}}, "notes_on_the_results": {"notes": ["Through its 8 F, Ag shares corners with 8 Sb. Through its 6 F, Sb shares corners with 4 Ag and 1 Sb (Sb–F–Sb 180°).", "No moments survive from a start with parallel spins.", "The band gap is indirect, from the zone-boundary point k = (0, 0, 1) to Γ. The least direct gap lies at Γ. Here k is in the reciprocal axes of the conventional cell."]}, "run_times": {"relaxation_and_ground_state": ["The learned potential PET-MAD, first guess at the structure, which DFT may not use (28 atoms): 20 s on 4 vCPUs (AMD EPYC).", "r²SCAN single point, 2 runs (28 atoms): 10 s (16 k-points) and 14 s (3×3×3 k-mesh, spin-polarised) on 4 vCPUs (AMD EPYC).", "r²SCAN relaxation, 2 runs (28 atoms): 12 s (5×5×5 k-mesh, 2 steps) and 14 s (3×3×3 k-mesh, 6 steps) on 16 vCPUs (AMD EPYC).", "r²SCAN single point with band energies, 2 runs (28 atoms, 3×3×3 k-mesh): 9 s (bands at 15 k-points) and 10 s (bands at 37 k-points) on 16 vCPUs (AMD EPYC).", "r²SCAN single point with band energies (28 atoms, 3×3×3 k-mesh, bands at 13 k-points): 19 s on 4 vCPUs (AMD EPYC).", "r²SCAN+SOC single point with band energies, 2 runs (28 atoms, 16 k-points): 12 s (bands at 10 k-points) and 21 s (with a search for the band edges over many further k-points) on 16 vCPUs (AMD EPYC).", "Together these used 25 vCPU-minutes."]}}